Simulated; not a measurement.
{"formula": "La4Au5Ge2", "space_group": "P2/m", "property": "plasma frequency and Fermi velocity", "method": {"name": "r²SCAN", "program": "The DFT code and BoltzTraP2 26.3.1", "known_error": "In our tests on 28 metals, its plasma frequencies missed the measured ones by 13% in the median and were mostly too high, most of all in the magnets Fe and FeSn, at 1.7 and 2.6 times the measured."}, "notes": ["BoltzTraP2 interpolated the bands from 4256 irreducible k-points. The sums over the Fermi surface are at 300 K, without spin–orbit coupling. The plasma frequency is Drude's, unscreened. All electrons are taken to have one mean free path λ, which isn't calculated. Correlations that make electrons heavier are left out."], "structure": {"cell": {"a": 7.645, "b": 4.111, "c": 8.761, "beta": 92.4}, "sites": [["La", "2m", 0.2427, 0, 0.3816], ["La", "2m", 0.2773, 0, 0.8604], ["Au", "1b", 0, 0.5, 0], ["Au", "2n", 0.0812, 0.5, 0.6453], ["Au", "2n", 0.3654, 0.5, 0.118], ["Ge", "2n", 0.4367, 0.5, 0.6263]], "relaxed_in": "r²SCAN", "starting_structure": "a calculated one from the Alexandria database"}, "values": {"plasma_frequency_eV": 2.98, "rms_fermi_velocity_1e5_m_per_s": 3.96, "resistivity_times_mean_free_path_1e-16_ohm_m2": 23.5, "lowest_plasma_frequency_eV": 1.93, "highest_plasma_frequency_eV": 3.68, "resistivity_times_mean_free_path_along_best_axis_1e-16_ohm_m2": 16.5, "resistivity_times_mean_free_path_along_worst_axis_1e-16_ohm_m2": 49.7}, "ground_state": {"method": "r²SCAN", "program": "dft", "energy_above_hull_meV_per_atom": 98, "magnetic_order": "none"}, "notes_on_the_results": {"notes": ["The plasma frequency is 3.68 eV along b, 3.07 at 19° from [10−1] and 1.93 at 21° from the normal to the bc plane, with a root mean square of 2.98. On their own k-mesh, these sums have 0.54 states per eV and atom at the Fermi level.", "The resistivity times λ is 16.5 × 10⁻¹⁶ Ω m² along b, 21.2 at 20° from c and 49.7 at 20° from the normal to the bc plane, with a harmonic mean of 23.5."]}, "run_times": {"this_property": ["r²SCAN single point with band energies, 13 runs (11 atoms, 168 k-points): from 19 s (bands at 215 k-points) to 99 s (bands at 1,064 k-points) on 16 vCPUs, summing to 11 min.", "BoltzTraP2, band interpolation and Boltzmann transport, 4 runs (11 atoms, 8 bands): from 2 s (80 irreducible k-points) to 10 s (1,507 irreducible k-points) on 4 vCPUs (Intel Xeon), summing to 19 s.", "BoltzTraP2, band interpolation and Boltzmann transport (11 atoms, 8 bands, 4,256 irreducible k-points): 63 s on 32 vCPUs (AMD EPYC).", "Together these used 3.6 vCPU-hours."]}}